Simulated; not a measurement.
{"formula": "MnBr2", "space_group": "R-3m", "property": "Bader charges", "method": {"name": "r²SCAN+U+rVV10 (U = 1.7 eV on Mn), with Bader's analysis of the density", "program": "our DFT code", "known_error": "In our tests on over 100 crystals, our DFT code's and VASP's mean charges of an element differed by 0.01 e in the median, and by about 0.3 e at most, in perchlorates, where our DFT code's match a calculation with all the electrons."}, "notes": ["A Bader charge is not an oxidation state: in a salt it's usually smaller, and in an alloy it also counts how the atoms share the space.", "Our own script averages the atoms' charges, and gives any maximum of the density on a bond between two like atoms of a non-metal or metalloid to those atoms.", "The remaining notes are on the crystal's structure and ground state.", "In our tests on five chlorides and bromides, the gap in r²SCAN with a U was up to 1.5 eV too narrow.", "r²SCAN+U+rVV10 can choose the wrong magnetic order, or give one to a crystal that really has none."], "structure": {"cell": {"a": 3.862, "c": 18.772}, "sites": [["Mn", "3a", 0, 0, 0], ["Br", "6c", 0, 0, 0.2525]], "relaxed_in": "r²SCAN+U+rVV10 (U = 1.7 eV on Mn)", "starting_structure": "a calculated one from the Materials Project"}, "values": {"mean_charges_e": {"Mn": 1.35, "Br": -0.68}, "mean_basin_volumes_Å3": {"Mn": 12.2, "Br": 34.2}}, "ground_state": {"method": "r²SCAN+U+rVV10", "program": "our DFT code", "energy_above_hull_meV_per_atom": 0, "magnetic_order": "antiferromagnetic"}, "run_times": {"this_property": ["Our DFT code, r²SCAN+U+rVV10 single point with Bader charges (6 atoms, 256 k-points, spin-polarised): 18 s on 4 vCPUs (AMD EPYC)."]}}